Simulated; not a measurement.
{"material": "amorphous Ge₂₇As₁₉Te₅₄", "nominal_atomic_percent": {"As": 19.0, "Ge": 27.0, "Te": 54.0}, "how_its_cells_were_made": "A learned potential (a NEP) cooled 6 melts of about 100 atoms (starting temperature 1200 K) at 0.7 K/ps, under 0.3 GPa, and another, PET-MAD, annealed them. VASP, in r²SCAN+rVV10 without spin, then relaxed each glass's atoms and volume at 0 K. The melts were cooled under a load, which was chosen to bring six trial glasses near their measured densities. So fast a quench leaves more disorder than a real glass has, and the composition may really crystallise or unmix.", "cell": "Number 6 of 6. One cell's values scatter about the glass's.", "atoms_in_the_cell": {"As": 20, "Ge": 28, "Te": 56}, "structure": {"method": "A learned potential's quench, last relaxed in r²SCAN+rVV10 by our DFT code.", "cubic_cell_side_angstrom": 14.97, "positions_angstrom": {"As": [[5.19, 0.08, 2.89], [8.95, 4.38, 5.14], [10.63, 7.17, 1.38], [9.18, 5.55, 13.02], [12.5, 9.52, 6.82], [14.13, 4.73, 7.25], [9.69, 6.64, 4.54], [12.71, 8.9, 4.42], [4.59, 8.29, 0.76], [1.01, 0.78, 2.57], [0.56, 4.81, 9.3], [13.81, 4.63, 12.86], [5.57, 5.54, 3.52], [14.4, 7.1, 4.76], [4.42, 7.44, 4.75], [3.09, 3.9, 13.12], [0.25, 8.21, 6.78], [0.71, 3.36, 13.83], [8.16, 7.11, 1.0], [9.02, 7.99, 6.5]], "Ge": [[7.57, 6.97, 3.36], [7.5, 14.91, 6.0], [10.71, 7.34, 13.9], [12.74, 8.29, 12.85], [1.43, 10.78, 0.97], [14.72, 10.29, 3.91], [3.76, 1.74, 5.95], [3.73, 8.61, 9.01], [1.31, 10.31, 5.88], [0.03, 12.1, 12.39], [2.28, 2.98, 9.21], [3.1, 10.06, 12.47], [2.06, 2.98, 2.44], [12.27, 12.39, 0.39], [0.4, 3.02, 5.94], [7.79, 4.9, 9.41], [5.46, 1.25, 11.23], [8.63, 12.76, 2.85], [5.84, 1.79, 8.86], [12.03, 14.71, 12.18], [9.93, 0.52, 14.55], [4.91, 12.25, 10.01], [8.18, 12.94, 0.43], [6.13, 5.11, 11.32], [8.32, 9.56, 0.84], [2.03, 12.24, 8.86], [3.37, 8.62, 2.88], [10.37, 11.76, 8.94]], "Te": [[2.22, 6.71, 7.55], [4.36, 2.39, 1.29], [14.82, 6.88, 12.07], [6.77, 11.46, 8.21], [0.75, 14.0, 10.5], [12.7, 14.49, 9.64], [2.51, 8.1, 14.15], [11.65, 8.72, 10.52], [13.98, 14.15, 13.93], [8.83, 3.58, 2.61], [3.82, 10.3, 6.83], [8.65, 9.94, 9.66], [14.56, 12.41, 2.36], [6.46, 12.93, 4.42], [11.56, 0.3, 1.68], [0.67, 4.69, 1.08], [7.01, 6.59, 7.55], [3.52, 5.63, 11.16], [0.05, 12.27, 6.98], [12.62, 11.34, 10.22], [10.11, 5.41, 10.55], [14.05, 1.7, 4.08], [4.84, 5.68, 1.02], [9.61, 10.34, 3.02], [3.22, 0.47, 14.63], [11.16, 2.12, 12.86], [6.49, 9.08, 4.45], [11.14, 2.93, 5.45], [10.68, 11.34, 6.36], [2.38, 4.27, 4.7], [1.53, 9.81, 10.31], [6.65, 2.97, 12.76], [5.5, 10.1, 11.57], [11.34, 7.14, 7.4], [0.67, 8.16, 2.52], [3.22, 11.18, 3.08], [2.8, 1.66, 11.68], [2.45, 12.28, 13.77], [6.25, 13.87, 11.77], [9.51, 9.65, 13.5], [1.32, 1.15, 7.54], [2.82, 14.57, 4.16], [7.42, 0.49, 0.34], [4.47, 3.82, 7.91], [8.3, 2.48, 8.47], [9.83, 14.27, 9.21], [14.03, 3.01, 10.78], [7.19, 7.17, 12.5], [11.12, 4.58, 1.47], [10.12, 13.14, 13.25], [6.26, 11.15, 0.52], [5.11, 14.65, 7.48], [13.68, 10.03, 14.52], [12.18, 3.15, 8.02], [10.16, 14.56, 3.97], [6.3, 1.91, 4.46]]}}, "density": {"method": "The volume that VASP's r²SCAN+rVV10 gave after the learned potential's quench.", "known_error": "It was about 4% under the measured density in 32 chalcogenide glasses and films.", "g_per_cm3": 5.29}, "thermal_conductivity": {"method": "Calculated by the harmonic theory of Allen and Feldman, in r²SCAN+rVV10 without spin, by our plane-wave PAW DFT code. That relaxed the cell's atoms again at its volume, to 0.003 eV/Å, and found its force constants by perturbation theory, at 300 eV and Γ. They were interpolated to 4×4×4 wavevectors, with the long-ranged forces of the Born charges. A mode's diffusivity sums its couplings to the others by the heat flux, and we gave that sum's delta function a Gaussian's standard deviation of 0.31 meV, which is four spacings of the lower half of the modes. The modes have Bose–Einstein statistics, and the structure is frozen at every temperature. Anharmonicity, the long free paths of sound waves, any electrons' heat and a film's interfaces are left out.", "known_error": "It usually reads low, and it failed its check on changes. For about 35 chalcogenide glasses and films at room temperature, it gave a median of about 0.75 of the measured value, and 0.6 to 1.15 for eight in ten. Most bulk selenides read about 0.7, as did Ge₂Sb₂Te₅, the best-measured film, while one laboratory's films and two Te-rich glasses mostly read high. It followed the changes among bulk Ge–Ga–Se glasses, but among like tellurides it did worse than assuming none. Other temperatures are unchecked, and many such glasses soften or crystallise below 600 K.", "at_300_k_w_per_m_k": 0.129, "along_x_y_and_z_at_300_k_w_per_m_k": [0.121, 0.112, 0.153], "by_temperature_w_per_m_k": {"100 K": 0.12, "150 K": 0.125, "200 K": 0.127, "250 K": 0.128, "300 K": 0.129, "400 K": 0.129, "500 K": 0.13, "600 K": 0.13}}, "dielectric_response": {"method": "Perturbation theory in r²SCAN+rVV10 by our DFT code, on one shifted k-point, with the ions' part from the harmonic modes at Γ. One soft mode can dominate that part in a cell.", "known_error": "These weren't checked against measurements, and defect levels in a quenched cell's gap can inflate them. In 99 chalcogenide cells the electronic constant was a median 6% above that of a method in VASP, and the static one 9%. In this cell, the program warned that the k-points may be too few for this response.", "electronic_dielectric_constant": 15.5, "static_dielectric_constant": 24.0, "mean_born_charges_e": {"As": 0.44, "Ge": 1.94, "Te": -1.13}}, "run_times": ["r²SCAN+rVV10 relaxation, perturbation theory with a field and Allen–Feldman sums in our DFT code (104 atoms): 3,310 s on 16 vCPUs (AMD EPYC)."]}